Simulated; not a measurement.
{"formula": "Na3CeBr6", "space_group": "C2", "property": "effective masses", "method": {"name": "r²SCAN+U without spin–orbit coupling or phonons, as the bare bands' conductivity masses, averaged over each edge's carriers at 300 K", "program": "The DFT code and BoltzTraP2 26.3.1"}, "notes": ["A carrier's mass is the harmonic mean over directions.", "The distance to the next band is the least at one k-point, among the states within 0.1 eV of the edge.", "A density-of-states mass is that of one band with both spins which would hold as many carriers.", "The moments are held in their order, which a real crystal may have lost at 300 K. Another order, even of nearly the same energy, can halve or double a heavy mass.", "Values are capped at 50 mₑ. A heavier mass is only rough, and the interpolation's noise can make it far too light.", "These masses can depend strongly on the U, and with the same U two codes differed by a quarter in one of our tests. Real carriers in such a crystal may hop as small polarons, which are left out.", "Coordinates of k are in the reciprocal axes of the conventional cell.", "The remaining notes are on the crystal's structure and ground state.", "In our tests on UO₂, CeO₂ and CeF₃, the gap in r²SCAN+U was about 1 to 3 eV too narrow (against the measured gaps in Chen and Kaltsoyannis, J. Phys. Chem. C 126, 11426, 2022; Lukens et al., Chemical Science, 2023; and Itoh et al., Journal of Luminescence, 2009).", "r²SCAN+U can choose the wrong magnetic order, or give one to a crystal that really has none."], "caution": "Some of these results are doubtful; see the notes after them.", "values": {"electron_mass_mₑ": "over 50", "electron_masses_by_direction_mₑ": {"at 4° from [101]": "over 50", "along b": "over 50", "at 3° from [10−1]": "over 50"}, "electron_density_of_states_mass_mₑ": 35, "effective_density_of_conduction_states_at_300_K_per_cm3": 5.1e+21, "conduction_bottom_at": "zone-boundary point k = (0, 1, 0.5)", "distance_to_the_next_conduction_band_of_its_spin_eV": 0.0, "distance_to_the_conduction_bottom_of_the_other_spin_eV": 0.85, "hole_mass_mₑ": "over 50", "hole_masses_by_direction_mₑ": {"at 3° from c": "over 50", "across that direction": "over 50"}, "hole_density_of_states_mass_mₑ": 24, "effective_density_of_valence_states_at_300_K_per_cm3": 2.9e+21, "valence_top_at": "zone-boundary point k = (0, 1, 0)", "distance_to_the_next_valence_band_of_its_spin_eV": 1.45, "distance_to_the_valence_top_of_the_other_spin_eV": 1.45}, "structure": {"cell": {"a": 7.451, "b": 12.82, "c": 7.299, "beta": 110.41}, "sites": [["Na", "2a", 0, 0, 0], ["Na", "2a", 0, 0.3315, 0], ["Na", "2b", 0, 0.8365, 0.5], ["Ce", "2a", 0, 0.6621, 0], ["Br", "4c", 0.2347, 0.8276, 0.2427], ["Br", "4c", 0.2438, 0.6703, 0.7616], ["Br", "4c", 0.2488, 0.4973, 0.2344]], "relaxed_in": "r²SCAN+U (U = 1 eV on Ce)", "starting_structure": "a calculated one, made by putting other elements into a structure from the Materials Project or the Crystallography Open Database and relaxing it with the learned potential PET-OMat"}, "ground_state": {"method": "r²SCAN+U", "program": "dft", "energy_above_hull_meV_per_atom": 18, "magnetic_order": "ferromagnetic", "kind_of_order_is_decided_in_this_method": false}, "notes_on_the_results": {"notes": ["Electrons, whose edge lies at the zone-boundary point k = (0, 1, 0.5): 250 mₑ at 4° from [101], 380 along b and 930 at 3° from [10−1], with a harmonic mean of 390. Their density-of-states mass, that of one band with both spins which would hold as many carriers as all their valleys do, is 34.6 mₑ. At the edge's own wavevector, the next band of its spin lies 0.01 eV higher. Among the states within 0.1 eV of the edge, that vertical distance falls to zero. The other spin's edge lies about 0.85 eV higher.", "The valence band comes within 0.02 eV of its top at the zone-boundary point k = (0, 1, 0.5) too.", "Holes, whose edge lies at the zone-boundary point k = (0, 1, 0): 26000 mₑ at 3° from c and over 100000 across that direction, with a harmonic mean of 57000. Their band comes within 0.02 eV of that edge at the zone-boundary point k = (0, 1, 0.5), where the gap counts as direct. Their density-of-states mass, that of one band with both spins which would hold as many carriers as all their valleys do, is 24.0 mₑ. At the edge's own wavevector, the next band of its spin lies 1.45 eV lower. Among the states within 0.1 eV of the edge, that vertical distance is no smaller. The other spin's edge lies about 1.45 eV lower.", "HSE06 puts the conduction bottom at zone-boundary point k = (0.5, 0.5, −0.5), so the electrons' masses may differ from these.", "HSE06 puts the valence top at zone-boundary point k = (0.5, 0.5, −0.5), so the holes' masses may differ from these.", "The gap of these bands, 2.15 eV, is well under HSE06's, 4.84, so their edges may be other states than the real ones, or have other shapes.", "The conduction band may be cerium's 4f, which r²SCAN misplaces.", "The interpolation failed our checks on a uniform k-mesh of 180 points, so these masses are from one of 512, with any finer points near the band edges.", "A check of the slopes at some points suggests that the interpolation makes the electrons about 10% too heavy.", "The remaining notes are on the crystal's structure and ground state.", "The magnetic order is undecided, since the lowest states are too close to rank with confidence. The spins lie 7.3 Å or more apart and hardly couple, so they would be paramagnetic at all but the lowest temperatures."], "on_the_method": {"known_error": "We have no test on magnets or on bands as narrow as its electrons' and holes', whose masses depend strongly on the functional and the U, and whose real carriers often hop as small polarons."}}, "run_times": {"this_property": ["r²SCAN+U single point with band energies, 8 runs (10 atoms, 120 k-points, spin-polarised): from 39 s (bands at 36 k-points) to 90 s (bands at 320 k-points) on 16 vCPUs, summing to 9.2 min.", "BoltzTraP2, band interpolation and Boltzmann transport, 2 runs (10 atoms, 4 bands): 3 s (55 irreducible k-points) and 4 s (150 irreducible k-points) on 4 vCPUs (AMD EPYC).", "Together these used 2.5 vCPU-hours."]}}